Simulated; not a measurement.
{"material": "amorphous C₅₄H₄₆ at 1.783 g/cm³", "family": "covalent amorphous films", "design": {"base": "C", "second": "H", "second_percent": 46, "third": null, "third_percent": 0, "fourth": null, "fourth_percent": 0, "packing": 76}, "nominal_atomic_percent": {"C": 54.0, "H": 46.0}, "method": "One cell of this glass, which learned potentials quenched from the melt and DFT then relaxed. One cell's values scatter about the glass's. Springs hindered gas molecules from forming while it was hot, and where there is Si they also hinder any O from bonding to C or H. The density is an input. So fast a quench leaves far more dangling bonds than a real film has, and the composition may really crystallise or unmix. VASP then calculated the cells in r²SCAN+rVV10 at one k-point, without spin. A cell counts as relaxed if no force is over 0.15 eV/Å. A learned potential proposes how the ions follow a strain or a field, and directions in which it slides are pinned. That can leave one cell's modulus a fifth too high. The moduli are Voigt's averages, an upper bound. Neighbours are counted within 0.4 Å of the sum of their covalent radii but not across four-membered rings, and their means are over the atoms other than hydrogen. The mean bond length averages each kind of bond's median, and leaves out bonds to hydrogen. The formation energy is from the elements' crystals and molecules, whose runs had their own cutoff and k-meshes, with no correction. The electrons' responses are plain r²SCAN's. The spectrum is of independent electrons on a finer mesh, with the empty bands raised by HSE06's shift. The index is at 633 nm, from ε∞ in a finite field, with that spectrum's dispersion. A defect's absorption can pull a cell's index below √ε∞.", "check_against_measurements": {"summary": "Against measurements on deposited films, at their measured densities, this method's mean error, and its root-mean-square error in a change, were: Young's modulus 15% high and 31% (9 cases, and 4 with no value); index 31% high and 76% (10 cases, and 7 with no value); dielectric constant κ 4% low and 23% (13 cases, and 1 with no value). Over amorphous materials of all sorts, they were 1% high and 2% for 50 bond lengths, and 1% high and 13% for 53 coordination numbers. The index did no better than predicting no change. No formation energy or thermal conductivity was compared.", "properties": {"Young's modulus": {"bar": "missed, with an error in a change of 31%, against a bar of 22% and 143% for predicting no change", "least_change_taken_as_resolved": "37%"}, "dielectric constant κ": {"bar": "missed, with an error in a change of 23%, against a bar of 15% and 40% for predicting no change", "least_change_taken_as_resolved": "27%"}, "mean bond length": {"bar": "missed, with an error in a change of 2.7% among films, against a bar of 2% and 22% for predicting no change", "least_change_taken_as_resolved": "4%"}, "mean coordination number": {"bar": "missed, with an error in a change of 13% (15% among films), against a bar of 10% and 69% for predicting no change", "least_change_taken_as_resolved": "17%"}}, "failed": {"refractive index": "an error in a change of 76%, against a bar of 3.5% and 18% for predicting no change"}}, "atoms_in_the_cell": {"C": 80, "H": 68}, "density_g_per_cm3": 1.783, "youngs_modulus_gpa": 106.102, "mean_coordination": 3.375, "mean_bond_length_angstrom": 1.457, "formation_energy_ev_per_atom": 0.105, "pressure_gpa": 8.041, "bulk_modulus_gpa": 95.407, "shear_modulus_gpa": 40.354, "failures": [], "structure_from_the_learned_potential": {"cubic_cell_side_angstrom": 9.86, "positions_angstrom": {"C": [[0.884, 7.758, 6.413], [0.756, 5.238, 8.112], [8.437, 8.345, 0.033], [3.164, 8.932, 0.655], [5.417, 3.175, 2.371], [4.254, 0.197, 5.243], [9.522, 3.671, 4.944], [6.257, 1.054, 8.321], [8.347, 6.333, 3.86], [4.007, 5.353, 7.597], [4.105, 4.004, 2.359], [5.935, 8.087, 2.758], [3.927, 5.013, 9.085], [5.525, 8.36, 4.031], [7.437, 6.422, 6.815], [6.091, 7.954, 5.305], [1.012, 6.618, 2.267], [7.5, 2.875, 3.74], [5.444, 1.824, 1.451], [4.126, 5.264, 3.247], [0.799, 2.355, 0.707], [8.089, 9.64, 9.434], [4.432, 9.307, 4.107], [3.085, 1.659, 6.641], [6.626, 3.119, 6.747], [8.931, 0.916, 9.62], [9.652, 1.351, 0.827], [9.819, 6.779, 1.343], [9.402, 4.321, 0.896], [0.178, 8.786, 5.595], [5.363, 2.89, 6.13], [9.122, 5.679, 0.759], [1.717, 5.502, 2.663], [6.544, 3.38, 8.189], [1.758, 2.253, 9.58], [1.125, 6.459, 8.494], [6.53, 2.496, 0.613], [3.943, 9.054, 1.733], [8.212, 5.959, 9.606], [6.751, 8.634, 7.616], [3.754, 8.743, 9.168], [4.365, 2.267, 7.091], [9.268, 1.159, 4.835], [2.64, 6.869, 4.609], [5.192, 0.097, 6.316], [3.516, 9.455, 3.045], [7.292, 7.418, 7.902], [5.431, 9.003, 1.69], [7.916, 7.221, 9.166], [2.211, 1.016, 7.472], [9.368, 0.24, 6.076], [7.852, 2.787, 6.29], [1.777, 1.146, 8.77], [6.464, 2.338, 9.012], [8.662, 0.254, 3.783], [2.735, 5.618, 3.758], [8.407, 2.56, 4.949], [6.021, 2.953, 3.719], [6.363, 3.831, 1.321], [1.68, 4.183, 2.147], [2.323, 0.252, 3.258], [0.669, 3.662, 1.36], [2.794, 3.277, 2.554], [0.821, 1.747, 4.508], [3.108, 1.005, 5.369], [5.147, 2.881, 4.76], [5.261, 1.055, 7.321], [7.013, 9.746, 8.491], [7.088, 5.794, 4.452], [6.036, 8.839, 6.366], [6.526, 6.574, 5.602], [0.876, 2.958, 5.425], [2.065, 0.923, 4.446], [6.002, 0.545, 2.048], [4.031, 7.335, 8.827], [4.356, 6.283, 9.823], [1.511, 6.647, 5.611], [3.872, 6.833, 7.611], [0.796, 7.657, 7.744], [9.401, 8.068, 1.01]], "H": [[7.384, 5.396, 7.156], [8.288, 0.767, 2.926], [7.859, 5.111, 9.056], [1.792, 3.536, 5.353], [5.588, 6.066, 5.864], [2.495, 4.806, 4.449], [4.502, 1.687, 0.916], [1.862, 5.887, 6.292], [0.017, 0.717, 6.902], [7.04, 0.467, 1.747], [8.679, 5.689, 3.057], [3.592, 7.003, 5.109], [2.651, 2.978, 3.589], [9.423, 0.997, 1.814], [3.62, 7.456, 6.774], [6.684, 7.362, 2.5], [9.366, 9.372, 3.424], [0.195, 5.076, 7.206], [2.088, 8.958, 0.754], [0.705, 2.147, 3.493], [8.479, 6.543, 6.489], [7.475, 2.078, 0.938], [0.777, 2.669, 6.467], [6.466, 4.388, 8.559], [4.109, 2.848, 4.482], [2.388, 3.103, 9.371], [7.27, 4.275, 1.705], [4.483, 4.123, 9.351], [0.843, 9.014, 4.77], [0.039, 8.892, 1.493], [3.243, 4.837, 7.013], [1.787, 0.144, 7.001], [6.014, 0.636, 3.129], [4.957, 5.031, 7.171], [3.809, 6.43, 0.891], [9.148, 6.367, 4.578], [6.358, 5.679, 3.665], [4.253, 2.813, 8.02], [7.8, 2.273, 2.888], [1.574, 6.586, 9.47], [0.367, 8.481, 8.301], [2.889, 4.841, 9.351], [9.223, 4.52, 5.548], [4.039, 4.35, 1.339], [1.309, 7.546, 2.732], [9.237, 8.216, 5.125], [8.362, 0.016, 6.417], [7.812, 9.58, 4.207], [1.621, 0.347, 2.44], [4.566, 6.107, 2.718], [5.85, 4.589, 0.753], [0.726, 6.156, 5.039], [0.939, 4.37, 8.721], [8.243, 7.332, 3.451], [5.808, 8.69, 0.723], [2.503, 7.758, 4.014], [8.993, 1.545, 8.738], [8.62, 2.803, 7.06], [5.421, 6.309, 0.217], [4.725, 5.1, 4.135], [9.697, 4.027, 3.929], [7.835, 3.847, 3.381], [3.1, 9.121, 8.394], [4.657, 9.348, 9.102], [7.254, 4.807, 4.858], [8.749, 3.693, 0.306], [2.768, 2.361, 1.977], [1.209, 0.302, 9.114]]}}, "structure_relaxed_by_dft": {"cubic_cell_side_angstrom": 9.86, "positions_angstrom": {"C": [[0.875, 7.747, 6.438], [0.79, 5.222, 8.102], [8.418, 8.37, 0.036], [3.162, 8.929, 0.622], [5.394, 3.178, 2.375], [4.269, 0.195, 5.221], [9.526, 3.668, 4.93], [6.261, 1.062, 8.318], [8.35, 6.328, 3.874], [4.021, 5.299, 7.595], [4.082, 4.005, 2.384], [5.941, 8.056, 2.722], [3.931, 4.98, 9.09], [5.547, 8.345, 4.0], [7.43, 6.413, 6.812], [6.097, 7.944, 5.288], [1.014, 6.648, 2.272], [7.5, 2.849, 3.735], [5.433, 1.836, 1.454], [4.129, 5.285, 3.247], [0.799, 2.377, 0.717], [8.071, 9.652, 9.429], [4.448, 9.3, 4.078], [3.087, 1.683, 6.627], [6.648, 3.131, 6.763], [8.918, 0.934, 9.599], [9.626, 1.379, 0.808], [9.814, 6.809, 1.346], [9.395, 4.34, 0.904], [0.191, 8.785, 5.615], [5.371, 2.887, 6.149], [9.115, 5.698, 0.764], [1.707, 5.532, 2.682], [6.573, 3.397, 8.204], [1.798, 2.256, 9.637], [1.137, 6.447, 8.51], [6.514, 2.517, 0.618], [3.943, 9.044, 1.703], [8.2, 5.976, 9.61], [6.73, 8.632, 7.605], [3.741, 8.716, 9.129], [4.357, 2.286, 7.087], [9.273, 1.147, 4.841], [2.625, 6.912, 4.613], [5.217, 0.12, 6.281], [3.52, 9.446, 3.025], [7.271, 7.418, 7.901], [5.431, 9.0, 1.661], [7.905, 7.237, 9.162], [2.212, 1.045, 7.48], [9.365, 0.234, 6.09], [7.87, 2.806, 6.299], [1.791, 1.17, 8.78], [6.483, 2.346, 9.017], [8.677, 0.229, 3.786], [2.739, 5.661, 3.763], [8.417, 2.55, 4.949], [6.012, 2.94, 3.722], [6.335, 3.856, 1.333], [1.651, 4.193, 2.196], [2.334, 0.255, 3.243], [0.654, 3.669, 1.391], [2.767, 3.291, 2.624], [0.826, 1.739, 4.511], [3.117, 0.99, 5.365], [5.148, 2.888, 4.771], [5.275, 1.079, 7.279], [6.987, 9.754, 8.486], [7.094, 5.769, 4.458], [6.038, 8.837, 6.345], [6.514, 6.552, 5.599], [0.879, 2.96, 5.42], [2.071, 0.913, 4.443], [6.001, 0.54, 2.028], [4.001, 7.297, 8.808], [4.335, 6.262, 9.822], [1.521, 6.645, 5.634], [3.875, 6.779, 7.592], [0.779, 7.646, 7.772], [9.398, 8.092, 1.008]], "H": [[7.383, 5.385, 7.158], [8.289, 0.738, 2.927], [7.853, 5.127, 9.053], [1.802, 3.536, 5.361], [5.567, 6.046, 5.844], [2.506, 4.846, 4.459], [4.478, 1.702, 0.928], [1.913, 5.905, 6.321], [0.014, 0.723, 6.916], [7.041, 0.467, 1.713], [8.694, 5.681, 3.077], [3.586, 7.082, 5.093], [2.642, 3.041, 3.675], [9.404, 1.011, 1.797], [3.657, 7.393, 6.738], [6.673, 7.317, 2.435], [9.398, 9.364, 3.416], [0.202, 5.076, 7.206], [2.081, 8.979, 0.725], [0.708, 2.134, 3.491], [8.478, 6.544, 6.493], [7.466, 2.119, 0.962], [0.772, 2.681, 6.469], [6.483, 4.403, 8.58], [4.102, 2.892, 4.509], [2.498, 3.069, 9.498], [7.241, 4.304, 1.722], [4.5, 4.097, 9.371], [0.88, 9.025, 4.809], [0.044, 8.921, 1.484], [3.244, 4.775, 7.02], [1.781, 0.168, 7.014], [6.015, 0.622, 3.112], [4.972, 4.969, 7.17], [3.784, 6.408, 0.893], [9.145, 6.377, 4.602], [6.368, 5.646, 3.662], [4.244, 2.813, 8.027], [7.785, 2.213, 2.9], [1.635, 6.573, 9.466], [0.345, 8.475, 8.323], [2.889, 4.802, 9.342], [9.217, 4.518, 5.535], [3.987, 4.335, 1.355], [1.326, 7.585, 2.722], [9.265, 8.215, 5.116], [8.354, 0.016, 6.43], [7.836, 9.535, 4.211], [1.638, 0.373, 2.417], [4.578, 6.117, 2.7], [5.82, 4.625, 0.775], [0.746, 6.108, 5.085], [1.014, 4.328, 8.668], [8.22, 7.327, 3.463], [5.801, 8.694, 0.684], [2.445, 7.798, 4.022], [9.012, 1.534, 8.693], [8.656, 2.88, 7.052], [5.405, 6.322, 0.217], [4.727, 5.124, 4.14], [9.695, 4.026, 3.912], [7.829, 3.817, 3.352], [3.081, 9.092, 8.356], [4.659, 9.301, 9.051], [7.277, 4.784, 4.868], [8.745, 3.708, 0.307], [2.732, 2.35, 2.083], [1.183, 0.336, 9.102]]}}, "run_times": ["melt and quenches on learned NEPs in LAMMPS, and an anneal on PET-MAD-S 1.6, 6 runs (147 to 148 atoms): 8,649 to 10,499 s each on 4 vCPUs (AMD EPYC).", "r²SCAN+rVV10 relaxation in VASP, 6 runs (147 to 148 atoms): 287 to 959 s each on 16 vCPUs (AMD EPYC, Intel Xeon).", "r²SCAN response to a field in VASP, 2 runs (148 atoms): 907 to 1,031 s each on 16 vCPUs (AMD EPYC).", "r²SCAN+rVV10 force constants in VASP, 2 runs (148 atoms): 446 to 688 s each on 16 vCPUs (AMD EPYC, Intel Xeon).", "r²SCAN+rVV10 elastic constants in VASP, 6 runs (147 to 148 atoms): 874 to 1,188 s each on 16 vCPUs (AMD EPYC, Intel Xeon).", "HSE06 levels in VASP, 4 runs (147 to 148 atoms): 65 to 433 s each on 16 vCPUs (AMD EPYC).", "r²SCAN optical spectrum in VASP, 4 runs (147 to 148 atoms): 304 to 501 s each on 16 vCPUs (AMD EPYC).", "r²SCAN response to a field in VASP, with no result, 2 runs: 53 to 3,083 s each on 16 vCPUs (AMD EPYC, Intel Xeon)."]}